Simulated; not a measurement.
{"formula": "As2S3", "space_group": "P2_1/c", "property": "sound speeds, the Debye temperature, and rough estimates of the thermal conductivity", "method": {"name": "Christoffel's equation for sound, starting from the crystal as relaxed in OFR2", "program": "VASP 6.6.1", "in_general": "The elastic constants, from strained cells in the ground state's own method, give the speeds and the Debye temperature. Cahill's model gives the conductivity of a glass, and Slack's formula a rough one for the crystal, with no scattering calculated and the anharmonicity guessed from Poisson's ratio. In our test on 51 measured crystals, with r²SCAN's elastic constants, Slack's was typically off by a factor of 2.6, either way. The ground state's own program gives the stresses. Our own scripts fit the elastic constants to them, and apply the published formulas."}, "values": {"longitudinal_sound_speed_of_a_polycrystal_in_km/s": null, "shear_sound_speed_of_a_polycrystal_in_km/s": null, "Debye_mean_of_the_sound_speeds_in_km/s": null, "highest_sound_speed_in_any_direction_in_km/s": null, "lowest_sound_speed_in_any_direction_in_km/s": null, "acoustic_impedance_of_a_polycrystal_in_MRayl": null, "Debye_temperature_from_the_elastic_constants_in_K": null, "least_lattice_thermal_conductivity_at_300_K_by_Cahill's_model_in_W/(m_K)": null, "lattice_thermal_conductivity_at_300_K_by_Slack's_formula_in_W/(m_K)": null}, "structure": {"cell": {"a": 4.256, "b": 9.795, "c": 12.174, "beta": 109.99}, "sites": [["As", "4e", 0.1104, 0.3087, 0.235], ["As", "4e", 0.3879, 0.1776, 0.0147], ["S", "4e", 0.0507, 0.7103, 0.1212], ["S", "4e", 0.1757, 0.1049, 0.1547], ["S", "4e", 0.3806, 0.624, 0.9015]], "relaxed_in": "OFR2", "starting_structure": "a measured one from the Crystallography Open Database"}, "notes_on_the_results": {"notes": ["Sound, from the elastic constants by VASP's OFR2: not settled. Two cells with opposite strains lie on average 0.05 meV per atom lower than they would if their stress were linear in the strain, so the stresses give no reliable elastic constants. That happens where the atoms are about to shift off their places, and any strain of that kind tips them."]}, "run_times": {"this_calculation": ["The learned potential PET-OMat, finite-difference Hessian to precondition DFT's relaxation, 9 runs (20 atoms): 10 to 17 s each on 4 vCPUs (AMD EPYC), summing to 2.2 min.", "VASP, OFR2 relaxation in a fixed cell for the elastic constants, 5 runs (20 atoms, 40 k-points): from 7.6 min (3 steps) to 37 min (8 steps) on 16 vCPUs, summing to 2.0 h.", "VASP, OFR2 relaxation in a fixed cell for the elastic constants, 4 runs (20 atoms, 40 k-points): from 9.2 min (4 steps) to 26 min (6 steps) on 32 vCPUs, summing to 75 min.", "Together these used 72 vCPU-hours."]}}